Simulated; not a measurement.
{"formula": "PdAu4", "space_group": "C2/m", "property": "plasma frequency and Fermi velocity", "method": {"name": "r²SCAN", "program": "The DFT code and BoltzTraP2 26.3.1", "known_error": "In our tests on 28 metals, its plasma frequencies missed the measured ones by 13% in the median and were mostly too high, most of all in the magnets Fe and FeSn, at 1.7 and 2.6 times the measured."}, "notes": ["BoltzTraP2 interpolated the bands from 1859 irreducible k-points. The sums over the Fermi surface are at 300 K, without spin–orbit coupling. The plasma frequency is Drude's, unscreened. All electrons are taken to have one mean free path λ, which isn't calculated. Correlations that make electrons heavier are left out."], "caution": "The crystal's structure or ground state is in some doubt; see the notes after the results.", "structure": {"cell": {"a": 7.544, "b": 4.873, "c": 4.965, "beta": 110.32}, "sites": [["Pd", "2a", 0, 0, 0], ["Au", "4i", 0.1996, 0, 0.6008], ["Au", "4i", 0.3985, 0, 0.197]], "relaxed_in": "r²SCAN", "starting_structure": "a calculated one from the Alexandria database"}, "values": {"plasma_frequency_eV": 7.29, "rms_fermi_velocity_1e5_m_per_s": 11.4, "resistivity_times_mean_free_path_1e-16_ohm_m2": 10.7, "lowest_plasma_frequency_eV": 6.81, "highest_plasma_frequency_eV": 7.58, "resistivity_times_mean_free_path_along_best_axis_1e-16_ohm_m2": 9.86, "resistivity_times_mean_free_path_along_worst_axis_1e-16_ohm_m2": 12.3}, "ground_state": {"method": "r²SCAN", "program": "dft", "energy_above_hull_meV_per_atom": 18, "magnetic_order": "none"}, "notes_on_the_results": {"notes": ["The plasma frequency is 7.58 eV at 4° from [10−1], 7.47 along b and 6.81 at 21° from [101], with a root mean square of 7.29. On their own k-mesh, these sums have 0.27 states per eV and atom at the Fermi level.", "The resistivity times λ is 9.86 × 10⁻¹⁶ Ω m² at 4° from [10−1], 10.3 along b and 12.3 at 21° from [101], with a harmonic mean of 10.7.", "The remaining notes are on the crystal's structure and ground state.", "Another structure of this formula, one built by analogy in space group P4_2/m, lies 14 meV per atom below the crystal."]}, "run_times": {"this_property": ["r²SCAN single point with band energies, 3 runs (5 atoms, 567 k-points): from 19 s (bands at 248 k-points) to 31 s (bands at 320 k-points) on 4 vCPUs (AMD EPYC), summing to 81 s.", "r²SCAN single point with band energies, 3 runs (5 atoms, 567 k-points): from 8 s (bands at 688 k-points) to 13 s (bands at 929 k-points) on 16 vCPUs (AMD EPYC), summing to 32 s.", "BoltzTraP2, band interpolation and Boltzmann transport, 3 runs (5 atoms, 4 bands): from 12 s (248 irreducible k-points) to 18 s (1,859 irreducible k-points) on 4 vCPUs (AMD EPYC), summing to 43 s.", "Together these used 17 vCPU-minutes."]}}